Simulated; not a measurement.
{"formula": "La9MgIn2", "space_group": "P4/mmm", "property": "Bader charges", "method": {"name": "r²SCAN, with Bader's analysis of the density", "program": "our DFT code", "known_error": "In our tests on over 100 crystals, our DFT code's and VASP's mean charges of an element differed by 0.01 e in the median, and by about 0.3 e at most, in perchlorates, where our DFT code's match a calculation with all the electrons."}, "notes": ["Sites are numbered by element in the order of the structure's list, and are given only where an element's atoms differ by 0.05 e or more.", "A Bader charge is not an oxidation state: in a salt it's usually smaller, and in an alloy it also counts how the atoms share the space.", "Our own script averages the atoms' charges, and gives any maximum of the density on a bond between two like atoms of a non-metal or metalloid to those atoms.", "Electrons between the atoms, as in an electride, count as an atom's unless the density has a maximum there."], "caution": "The crystal's structure or ground state is in some doubt; see the notes after the results.", "structure": {"cell": {"a": 5.115, "c": 15.195}, "sites": [["La", "1a", 0, 0, 0], ["La", "2e", 0, 0.5, 0.5], ["La", "2g", 0, 0, 0.3291], ["La", "4i", 0, 0.5, 0.1697], ["Mg", "1c", 0.5, 0.5, 0], ["In", "2h", 0.5, 0.5, 0.3351]], "relaxed_in": "r²SCAN", "starting_structure": "a calculated one from the Alexandria database"}, "values": {"mean_charges_e": {"La": 0.45, "Mg": -0.62, "In": -1.71}, "charges_of_unlike_sites_e": {"La1": 0.21, "La2": 0.62, "La3": 0.53, "La4": 0.38}, "mean_basin_volumes_Å3": {"La": 31.7, "Mg": 30.7, "In": 40.9}}, "ground_state": {"method": "r²SCAN", "program": "our DFT code", "energy_above_hull_meV_per_atom": 19, "magnetic_order": "ferrimagnetic", "kind_of_order_is_decided_in_this_method": false}, "notes_on_the_results": {"notes": ["The remaining notes are on the crystal's structure and ground state.", "The magnetic order is undecided, since the lowest states are too close to rank with confidence. DFT often gives a metal weak moments that the real one lacks, so this one's may not be real."]}, "run_times": {"this_property": ["Our DFT code, r²SCAN single point with Bader charges (12 atoms, 256 k-points, spin-polarised): 61 s on 16 vCPUs (AMD EPYC)."]}}